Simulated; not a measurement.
{"material": "Fm-3m Ag(111) on P6₃/mmc Sm(0001)", "family": "joints between two conductors", "design": {"substrate": "Sm", "film": "Ag", "fit": 1}, "method": "One abrupt interface between two stoichiometric slabs in vacuum, at 0 K, with the film strained to the substrate. Indices are on the axes of each space group's standard setting. Each crystal was relaxed beforehand in r²SCAN+rVV10 in VASP. The learned potential PET-MAD ranked its faces and endings, and with D3 chose the arrangement, and but for magnetic metals and some other magnets set the film's thinning and inner displacements and each slab's far face, which DFT holds as they are. r²SCAN+rVV10 in our DFT code (PAW, 480 eV, dipole correction) relaxed up to 6 Å on each side of the interface, and the same atoms of each slab alone, for up to three pairs of endings. The values are those of the pair with the highest work of separation less the cost of its two cuts, which is the potential's less what the bare slabs gain in DFT.", "check_against_measurements": {"summary": "The works were compared with published values for 30 pairs. The 6 pairs of solid elements, whose values rest on estimated surface energies, were 0.27 J/m² off (root mean square), but the 24 of a metal on a carbide, nitride or boride, mostly measured as liquid drops and then raised by 28% (the median by which the solid metals' calculated surface energies exceed their liquids' measured surface tensions), were 1.3 J/m² too high on average, and their differences hardly beat predicting none (1.15 against 1.26 J/m²). The work functions of 41 faces, nearly all of elements, were 0.31 eV off, and 0.11 eV too low on average. Works between other compounds, and the distance, are unchecked. About a fifth of the library was added after this comparison: most of its magnets, ordered alloys and semimetals, every crystal of over 24 atoms, and those with Pr, Nd or a noble gas.", "properties": {"work of separation": {"bar": "missed, with an error in a change of 1.18 J/m², against a bar of 0.45 and 1.44 for predicting no change", "least_change_taken_as_resolved": "1.45 J/m²"}, "contact potential": {"bar": "missed, with an error in a change of 0.41 eV, against a bar of 0.30 and 0.82 for predicting no change", "least_change_taken_as_resolved": "0.45 eV"}}}, "warnings": ["The 4f electrons of Sm are held in the core, as for a trivalent atom, by pslibrary's PAW files with an added f projector that was set by agreement with VASP.", "Nothing tests how far the two crystals would react in time, or whether this interface could be grown. Other faces, endings or oxygen contents can give very different values."], "caution": "Some of these results are doubtful; see the notes after them.", "substrate": {"formula": "Sm", "space_group": "P6_3/mmc", "lattice_lengths_A": [3.631, 3.631, 11.685], "face": "(0001)", "cells_in_the_ending": 1, "outer_planes_before_relaxing": "Sm, Sm at 2.9 Å", "bare_work_function_eV": 3.36}, "film": {"formula": "Ag", "space_group": "Fm-3m", "lattice_lengths_A": [4.083, 4.083, 4.083], "face": "(111)", "cells_in_the_ending": 1, "outer_planes_before_relaxing": "Ag, Ag at 2.4 Å", "note": "The lattice lengths are the unstrained crystal's, and the bare levels the strained film's.", "bare_work_function_eV": 4.5}, "fit": "19 cells of Ag(111) on 12 of Sm(0001), with [32-5] along [1-100], in 137.0 Å² and 143 atoms; the film is strained by +0.0% and +0.0% in the plane and +0.2% along its normal", "values": {"work_of_separation_J_per_m2": 2.38, "shortest_distance_across_A": 2.9, "contact_potential_eV": 1.15}, "standard_errors": {}, "definitions": {"work_of_separation_J_per_m2": "The energy to part the interface into two relaxed slabs, with the film still strained.", "shortest_distance_across_A": "The shortest distance between an atom of the substrate and one of the film.", "contact_potential_eV": "The film's work function less the substrate's, on the bare faces that join."}, "search": ["the learned potential PET-MAD, with D3's dispersion, relaxed 32 placings, and has a work of separation of 2.52 J/m² for this one", "Sm ends, before relaxing and in one cell of its face, in Sm, Sm at 2.9 Å", "the potential has no spin, and was given Y in place of Sm"], "other_endings": [], "bonding": "shortest distance across 2.90 Å (Ag–Sm, the film's atom first); contacts within 1.17 times their covalent radii and 0.7 Å of both atoms' shortest: Ag–Sm 26.3 per nm² at 2.90–3.62 Å", "structure": {"cell_A": [[0.0, 12.579, 0.0], [-10.894, -6.29, 0.0], [0.0, 0.0, 34.56]], "symbols": "Sm Sm Sm Sm Sm Sm Sm Sm Sm Sm Sm Sm Sm Sm Sm Sm Sm Sm Sm Sm Sm Sm Sm Sm Sm Sm Sm Sm Sm Sm Sm Sm Sm Sm Sm Sm Sm Sm Sm Sm Sm Sm Sm Sm Sm Sm Sm Sm Ag Ag Ag Ag Ag Ag Ag Ag Ag Ag Ag Ag Ag Ag Ag Ag Ag Ag Ag Ag Ag Ag Ag Ag Ag Ag Ag Ag Ag Ag Ag Ag Ag Ag Ag Ag Ag Ag Ag Ag Ag Ag Ag Ag Ag Ag Ag Ag Ag Ag Ag Ag Ag Ag Ag Ag Ag Ag Ag Ag Ag Ag Ag Ag Ag Ag Ag Ag Ag Ag Ag Ag Ag Ag Ag Ag Ag Ag Ag Ag Ag Ag Ag Ag Ag Ag Ag Ag Ag Ag Ag Ag Ag Ag Ag", "substrate_atoms": 48, "positions_from_the_learned_potential_A": [[-9.08, -1.06, 6.97], [-9.07, -3.14, 9.75], [-7.26, -2.1, 12.69], [-9.12, -3.15, 15.51], [-5.45, -1.06, 6.97], [-5.44, 9.44, 9.75], [-3.64, -2.1, 12.69], [-5.49, -3.09, 15.54], [-7.26, 2.09, 6.97], [-7.26, 0.0, 9.75], [-5.46, 1.06, 12.67], [-7.29, 0.01, 15.49], [-9.08, 5.23, 6.97], [-9.07, 3.15, 9.75], [-7.26, 4.2, 12.71], [-9.1, 3.11, 15.5], [-3.63, 2.09, 6.97], [-3.63, 0.0, 9.75], [-1.82, 1.06, 12.66], [-3.64, 0.03, 15.48], [-5.45, 5.23, 6.97], [-5.44, 3.15, 9.75], [-3.63, 4.21, 12.7], [-5.42, 3.11, 15.53], [-7.26, 8.38, 6.97], [-7.26, 6.29, 9.75], [-5.45, 7.34, 12.74], [-7.31, 6.24, 15.56], [-10.89, -4.2, 6.97], [-10.89, 6.29, 9.75], [-9.07, 7.33, 12.69], [-0.04, 12.55, 15.47], [-1.81, 5.23, 6.97], [-1.81, 3.15, 9.75], [-10.89, -2.09, 12.67], [-1.77, 3.13, 15.49], [-3.63, 8.38, 6.97], [-3.63, 6.29, 9.75], [-1.83, 7.34, 12.7], [-3.59, 6.3, 15.57], [-10.89, 2.09, 6.97], [-10.89, 0.0, 9.75], [-9.08, 1.05, 12.66], [-10.87, 0.02, 15.5], [-1.81, 11.52, 6.97], [-1.81, 9.44, 9.75], [-0.01, 10.47, 12.67], [-1.82, 9.48, 15.52], [-3.09, 1.92, 27.59], [-4.62, 1.26, 25.23], [-4.43, 2.92, 22.88], [-3.1, 1.9, 20.46], [-4.7, 1.27, 18.06], [-7.11, 4.9, 27.59], [-8.63, 4.24, 25.23], [-8.45, 5.9, 22.88], [-7.15, 4.91, 20.6], [-8.63, 4.4, 18.12], [-4.24, 4.57, 27.59], [-5.77, 3.91, 25.23], [-5.58, 5.57, 22.88], [-4.25, 4.51, 20.6], [-5.88, 4.01, 18.25], [-1.37, 4.24, 27.59], [-2.9, 3.58, 25.23], [-2.71, 5.23, 22.88], [-1.38, 4.21, 20.49], [-3.08, 3.57, 18.09], [-0.23, 1.59, 27.59], [-1.75, 0.93, 25.23], [-1.57, 2.59, 22.88], [-0.25, 1.6, 20.45], [-1.78, 0.95, 17.94], [-8.25, 7.55, 27.59], [-9.78, 6.89, 25.23], [-9.59, -4.03, 22.88], [-8.29, 7.6, 20.57], [-9.69, -5.55, 18.05], [-5.39, 7.22, 27.59], [-6.91, 6.56, 25.23], [-6.73, 8.21, 22.88], [-5.38, 7.23, 20.66], [-6.88, 6.65, 18.36], [-2.52, 6.89, 27.59], [-4.05, 6.22, 25.23], [-3.86, 7.88, 22.88], [-2.48, 6.87, 20.58], [-4.12, 6.18, 18.38], [-10.55, 0.27, 27.59], [-1.18, 5.89, 25.23], [-0.99, 7.55, 22.88], [-10.54, 0.26, 20.45], [-1.29, 5.79, 18.09], [-7.68, -0.06, 27.59], [-9.21, -0.73, 25.23], [-9.02, 0.93, 22.88], [-7.68, -0.05, 20.44], [-9.15, -0.75, 17.98], [-9.4, -2.38, 27.59], [-0.03, 3.25, 25.23], [-10.74, -1.39, 22.88], [-9.41, -2.36, 20.48], [-0.04, 3.27, 18.05], [-6.53, -2.71, 27.59], [-8.06, -3.38, 25.23], [-7.87, -1.72, 22.88], [-6.51, -2.67, 20.56], [-7.9, -3.34, 18.16], [-3.67, 9.54, 27.59], [-5.19, 8.87, 25.23], [-5.01, -2.05, 22.88], [-3.61, 9.56, 20.56], [-5.09, 8.79, 18.31], [-0.8, 9.21, 27.59], [-2.33, 8.54, 25.23], [-2.14, 10.2, 22.88], [-0.77, 9.21, 20.49], [-2.33, 8.38, 18.18], [-8.83, 2.58, 27.59], [-10.35, 1.92, 25.23], [-10.17, 3.58, 22.88], [-8.84, 2.59, 20.47], [-10.39, 1.88, 18.02], [-5.96, 2.25, 27.59], [-7.49, 1.59, 25.23], [-7.3, 3.25, 22.88], [-5.98, 2.23, 20.51], [-7.54, 1.69, 18.01], [-4.81, -0.39, 27.59], [-6.34, -1.06, 25.23], [-6.15, 0.6, 22.88], [-4.78, -0.4, 20.47], [-6.22, -1.1, 18.07], [-1.95, -0.73, 27.59], [-3.47, -1.39, 25.23], [-3.29, 0.27, 22.88], [-1.93, -0.71, 20.44], [-3.39, -1.52, 18.02], [-9.97, 5.23, 27.59], [-0.61, 10.86, 25.23], [-0.42, -0.06, 22.88], [-10.0, 5.27, 20.49], [-0.56, 10.86, 18.03]], "relaxed_positions_A": [[-9.08, -1.06, 6.97], [-9.07, -3.14, 9.75], [-7.28, -2.1, 12.69], [-9.15, -3.12, 15.54], [-5.45, -1.06, 6.97], [-5.44, 9.44, 9.75], [-3.65, -2.1, 12.69], [-5.52, -3.08, 15.57], [-7.26, 2.09, 6.97], [-7.26, 0.0, 9.75], [-5.46, 1.05, 12.68], [-7.3, 0.01, 15.53], [-9.08, 5.23, 6.97], [-9.07, 3.15, 9.75], [-7.26, 4.2, 12.7], [-9.09, 3.12, 15.52], [-3.63, 2.09, 6.97], [-3.63, 0.0, 9.75], [-1.83, 1.06, 12.67], [-3.66, 0.03, 15.53], [-5.45, 5.23, 6.97], [-5.44, 3.15, 9.75], [-3.64, 4.21, 12.71], [-5.44, 3.11, 15.56], [-7.26, 8.38, 6.97], [-7.26, 6.29, 9.75], [-5.46, 7.34, 12.74], [-7.33, 6.26, 15.57], [-10.89, -4.2, 6.97], [-10.89, 6.29, 9.75], [-9.08, 7.35, 12.7], [-0.05, 12.57, 15.52], [-1.81, 5.23, 6.97], [-1.81, 3.15, 9.75], [-10.91, -2.08, 12.68], [-1.79, 3.16, 15.53], [-3.63, 8.38, 6.97], [-3.63, 6.29, 9.75], [-1.83, 7.36, 12.7], [-3.59, 6.32, 15.57], [-10.89, 2.09, 6.97], [-10.89, 0.0, 9.75], [-9.08, 1.06, 12.66], [-10.88, 0.05, 15.51], [-1.81, 11.52, 6.97], [-1.81, 9.44, 9.75], [0.0, 10.49, 12.67], [-1.82, 9.49, 15.54], [-3.09, 1.9, 27.65], [-4.61, 1.24, 25.29], [-4.42, 2.89, 22.94], [-3.09, 1.89, 20.55], [-4.7, 1.28, 18.16], [-7.1, 4.88, 27.65], [-8.63, 4.21, 25.29], [-8.44, 5.87, 22.94], [-7.14, 4.9, 20.65], [-8.66, 4.41, 18.19], [-4.23, 4.55, 27.65], [-5.76, 3.88, 25.29], [-5.57, 5.54, 22.94], [-4.25, 4.52, 20.66], [-5.9, 4.02, 18.3], [-1.37, 4.22, 27.65], [-2.89, 3.55, 25.29], [-2.7, 5.21, 22.94], [-1.38, 4.21, 20.57], [-3.08, 3.56, 18.21], [-0.22, 1.57, 27.65], [-1.75, 0.9, 25.29], [-1.56, 2.56, 22.94], [-0.24, 1.59, 20.54], [-1.79, 0.95, 18.08], [-8.25, 7.53, 27.65], [-9.77, 6.86, 25.29], [-9.59, -4.06, 22.94], [-8.28, 7.59, 20.63], [-9.71, -5.54, 18.17], [-5.38, 7.2, 27.65], [-6.91, 6.53, 25.29], [-6.72, 8.19, 22.94], [-5.37, 7.22, 20.7], [-6.89, 6.67, 18.4], [-2.51, 6.86, 27.65], [-4.04, 6.2, 25.29], [-3.85, 7.86, 22.94], [-2.49, 6.86, 20.63], [-4.13, 6.18, 18.41], [-10.54, 0.24, 27.65], [-1.17, 5.87, 25.29], [-0.98, 7.53, 22.94], [-10.54, 0.25, 20.52], [-1.3, 5.79, 18.16], [-7.67, -0.09, 27.65], [-9.2, -0.75, 25.29], [-9.01, 0.91, 22.94], [-7.67, -0.06, 20.52], [-9.17, -0.73, 18.08], [-9.39, -2.4, 27.65], [-0.03, 3.22, 25.29], [-10.73, -1.41, 22.94], [-9.4, -2.37, 20.55], [-0.05, 3.28, 18.16], [-6.53, -2.74, 27.65], [-8.05, -3.4, 25.29], [-7.87, -1.74, 22.94], [-6.51, -2.69, 20.62], [-7.92, -3.31, 18.24], [-3.66, 9.51, 27.65], [-5.19, 8.85, 25.29], [-5.0, -2.07, 22.94], [-3.61, 9.54, 20.63], [-5.09, 8.81, 18.37], [-0.79, 9.18, 27.65], [-2.32, 8.52, 25.29], [-2.13, 10.18, 22.94], [-0.77, 9.2, 20.55], [-2.33, 8.4, 18.25], [-8.82, 2.56, 27.65], [-10.35, 1.9, 25.29], [-10.16, 3.56, 22.94], [-8.84, 2.58, 20.53], [-10.4, 1.9, 18.1], [-5.95, 2.23, 27.65], [-7.48, 1.57, 25.29], [-7.29, 3.22, 22.94], [-5.98, 2.23, 20.58], [-7.54, 1.7, 18.1], [-4.81, -0.42, 27.65], [-6.33, -1.08, 25.29], [-6.15, 0.58, 22.94], [-4.78, -0.4, 20.56], [-6.23, -1.08, 18.15], [-1.94, -0.75, 27.65], [-3.47, -1.41, 25.29], [-3.28, 0.25, 22.94], [-1.93, -0.72, 20.53], [-3.4, -1.49, 18.16], [-9.97, 5.21, 27.65], [-0.6, 10.84, 25.29], [-0.41, -0.09, 22.94], [-9.99, 5.25, 20.57], [-0.58, 10.87, 18.13]], "largest_force_eV_per_A": 0.026}, "notes_on_the_results": {"known_limit": "Where our DFT code holds a lanthanide's 4f shell in the core, it uses pslibrary's PAW files with an added f projector. That projector was set by agreement with VASP, so a repeat in VASP isn't wholly independent. "}, "run_times": ["structure search with the learned potential PET-MAD and D3 (143 atoms): 107 s on 16 vCPUs (AMD EPYC).", "r²SCAN+rVV10 relaxation of a slab in our DFT code, 2 runs (95 to 143 atoms): 153 to 518 s each on 16 vCPUs (Intel Xeon).", "r²SCAN+rVV10 single point of a slab in our DFT code (143 atoms): 403 s on 60 vCPUs (AMD EPYC).", "r²SCAN+rVV10 relaxation of a slab in our DFT code (48 atoms): 352 s on 16 vCPUs (Intel Xeon).", "r²SCAN+rVV10 single point of a slab in our DFT code (48 atoms): 344 s on 16 vCPUs (Intel Xeon).", "r²SCAN+rVV10 single point of a slab in our DFT code (95 atoms): 254 s on 16 vCPUs (Intel Xeon)."]}